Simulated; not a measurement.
{"formula": "Sr13Rh2", "space_group": "P-1", "property": "surface energy and work function", "of": {"face": "(1 0 -3)", "termination": "Sr, with Sr11Rh2 at 2.92 Å beneath it as cut"}, "method": {"name": "r²SCAN on a slab", "program": "dft", "known_error": "In our r²SCAN tests on four faces of Fe and Ni, work functions were 0.25 to 1.0 eV too low, and Fe's mean surface energy matched measurement; other magnets' are untested."}, "notes": ["The slab was started in the crystal's magnetic order, and no other was tried at the face.", "The surface stress is rough: in our test on one face of a metal, it went from 0.8 to 1.9 N/m with the mesh and the thickness.", "The cut isn't flat, but goes round some atoms.", "The cut breaks 12.0 Sr–Sr (4.21 to 4.37 Å) and 0.8 Sr–Rh (3.02 Å) bonds per nm², for the two new faces together.", "The slab is bare and stoichiometric. A learned potential (PET-OMat) chose its cut and starting positions, from which r²SCAN relaxed it. A reconstruction may have been missed, and no other thickness was tried."], "caution": "The crystal's structure or ground state is in some doubt; see the notes after the results.", "values": {"surface_energy_J_per_m2": 0.41, "work_function_eV": 2.58, "tensile_surface_stress_averaged_over_directions_N_per_m": 0.3, "outer_atoms_move_out_from_slab_middle_A": {"Sr": 0.02}}, "structure": {"cell": {"a": 7.461, "b": 9.618, "c": 11.368, "alpha": 64.95, "beta": 83.49, "gamma": 82.55}, "sites": [["Sr", "1a", 0, 0, 0], ["Sr", "2i", 0.0839, 0.8537, 0.6963], ["Sr", "2i", 0.1386, 0.7015, 0.3805], ["Sr", "2i", 0.2325, 0.5334, 0.0804], ["Sr", "2i", 0.3028, 0.3758, 0.7681], ["Sr", "2i", 0.3763, 0.2281, 0.4715], ["Sr", "2i", 0.4748, 0.0698, 0.1581], ["Rh", "2i", 0.1921, 0.1146, 0.7326]], "relaxed_in": "r²SCAN", "starting_structure": "a calculated one from the Open Quantum Materials Database", "slab": {"atoms": 60, "thickness_A": 12.1, "surface_cell": {"a": 9.62, "b": 25.14, "gamma": 94.3}}}, "ground_state": {"method": "r²SCAN", "program": "dft", "energy_above_hull_meV_per_atom": 6, "magnetic_order": "ferromagnetic", "kind_of_order_is_decided_in_this_method": false}, "notes_on_the_results": {"notes": ["Another cut of this face gives 0.4 J/m².", "The remaining notes are on the crystal's structure and ground state.", "The magnetic order is undecided, since a rougher run with opposed spins, which are slight within the atomic spheres, ended near or below parallel spins and wasn't followed up. DFT often gives a metal weak moments that the real one lacks, so this one's may not be real."]}, "run_times": {"this_property": ["The learned potential PET-OMat, first guess at the structure, which DFT may not use (15 atoms): 9 s on 4 vCPUs (AMD EPYC).", "The learned potential PET-OMat, screening and relaxations of candidate slabs, 4 runs (at most 96 atoms): from 43 s (1 face) to 3.0 min (20 faces) on 16 vCPUs, summing to 5.3 min.", "r²SCAN relaxation in a fixed cell, 5 runs (spin-polarised, cell with vacuum): from 9.5 min (30 atoms, 16 k-points, 4 steps) to 35 min (60 atoms, 9 k-points, 4 steps) on 16 vCPUs, summing to 1.9 h.", "r²SCAN relaxation in a fixed cell (60 atoms, 8 k-points, spin-polarised, cell with vacuum, 4 steps): 22 min on 32 vCPUs (Intel Xeon).", "r²SCAN single point, 8 runs (spin-polarised): from 11 min (15 atoms, 396 k-points) to 46 min (60 atoms, 16 k-points, cell with vacuum) on 16 vCPUs, summing to 3.0 h.", "Together these used 91 vCPU-hours.", "These runs were for 5 cuts of its faces together."]}}